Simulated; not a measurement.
{"formula": "CsAg2ClF2", "space_group": "P2_1/m", "property": "relaxed structure and formation energy", "method": {"name": "r²SCAN+rVV10", "program": "dft"}, "notes": ["DFT took every step of the relaxation. No distortion of lower symmetry was looked for, except any that an order of spins or orbitals brings, so the crystal may be unstable against one.", "The hull is built from a list of measured and predicted phases of these elements, in the same method. Most of those were relaxed by a learned potential and then loosely by DFT, which in a few left the potential's cell as it was.", "In our tests the cohesive energies of 22 transition metals missed by 0.4 eV per atom on average, and a compound carries its elements' errors in proportion.", "A label such as F1 counts that element's sites, in the structure's order.", "The formation energy is relative to bcc Cs, fcc Ag, Cl₂ molecules and F₂ molecules.", "Our list of phases has no other structure of this formula, so none was compared.", "r²SCAN+rVV10 puts Cu's and Ag's filled d levels too high, so such a compound's gap is typically 1 to 2 eV too narrow, and can close."], "caution": "Some of these results are doubtful; see the notes after them.", "values": {"formation_energy_eV_per_atom": -1.501, "energy_above_hull_meV_per_atom": 112, "cohesive_energy_eV_per_atom": 3.2, "band_gap_eV": 2.05, "gap_is_direct": false, "least_direct_gap_eV": 2.14, "density_g_per_cm3": 5.16, "volume_Å3_per_atom": 22.65, "magnetic_order": "none", "dimensions_of_bonding": 3, "is_polar": false, "nearest_neighbours_Å": {"Ag–F": 2.29, "Ag–Cl": 2.61, "Cs–F": 2.83}, "neighbours": {"Cs": "7 F at 2.83 to 3.40 Å, 2 Ag at 3.68 Å and 1 Cl at 3.77 Å [2 more Cl at 3.97 Å]", "Ag": "2 F at 2.29 and 2.30 Å (92° apart), 2 Cl at 2.61 and 2.75 Å and 3 Ag (1 at 2.74 and 2 at 2.77 Å) [AgF₂Cl₂, with angles of 92 to 124°]", "Cl": "4 Ag (2 at 2.61 and 2 at 2.75 Å) and 1 Cs at 3.77 Å", "F1": "2 Ag at 2.30 Å (73° apart) and 3 Cs (1 at 2.83 and 2 at 3.18 Å)", "F2": "2 Ag at 2.29 Å (74° apart) and 4 Cs (1 at 2.96, 1 at 3.10 and 2 at 3.40 Å)"}, "lowest_mixture_of_other_formulas": [{"formula": "Cs2AgF4", "space_group": "Cmce", "share_of_atoms": 0.467, "formation_energy_eV_per_atom": -2.366, "structure_is_from": "the Materials Project"}, {"formula": "AgCl", "space_group": "Fm-3m", "share_of_atoms": 0.2, "formation_energy_eV_per_atom": -0.673, "structure_is_from": "the Materials Project"}, {"formula": "Ag2F", "space_group": "P-3m1", "share_of_atoms": 0.2, "formation_energy_eV_per_atom": -0.858, "structure_is_from": "the Materials Project"}, {"formula": "CsAgCl2", "space_group": "Cmcm", "share_of_atoms": 0.133, "formation_energy_eV_per_atom": -1.518, "structure_is_from": "the Materials Project"}], "energy_above_that_mixture_meV_per_atom": 112, "lower_form_from_a_second_start": {"space_group": "P2_1/m", "cell": {"a": 4.939, "b": 5.752, "c": 8.89, "beta": 94.63}, "sites": [["Cs", "2e", 0.218, 0.25, 0.5036], ["Ag", "4f", 0.6318, -0.0002, 0.8593], ["Cl", "2e", 0.1659, 0.25, 0.9208], ["F", "2e", 0.7211, 0.25, 0.666], ["F", "2e", 0.6452, 0.25, 0.3031]]}}, "structure": {"cell": {"a": 6.059, "b": 5.507, "c": 9.018, "beta": 115.4}, "sites": [["Cs", "2e", 0.2154, 0.25, 0.3772], ["Ag", "4f", 0.4303, 0.0012, 0.8324], ["Cl", "2e", 0.1717, 0.25, 0.947], ["F", "2e", 0.5939, 0.25, 0.7006], ["F", "2e", 0.7353, 0.25, 0.3903]], "relaxed_in": "r²SCAN+rVV10", "before_relaxation": {"source": "a calculated one from the Alexandria database", "space_group": "P2_1/m", "cell": {"a": 6.113, "b": 5.842, "c": 9.408, "beta": 108}, "sites": [["Cs", "2e", 0.245, 0.25, 0.3957], ["Ag", "4f", 0.3973, 0.0018, 0.8393], ["Cl", "2e", 0.2089, 0.25, 0.9928], ["F", "2e", 0.5533, 0.25, 0.6943], ["F", "2e", 0.7383, 0.25, 0.3587]]}}, "notes_on_the_results": {"notes": ["Through its 2 Cl and 2 F, Ag shares edges with 3 Ag, and corners with 2 Ag (Ag–Cl–Ag 94°). That count leaves out Cs.", "Started from a learned potential's guess instead, DFT relaxes the crystal into another form, with space group P2_1/m and 20.98 Å³ per atom, which is 19 meV per atom lower, and which the energy above the hull doesn't count.", "Neighbours in that form: Cs has 8 F at 2.77 to 3.39 Å [distorted CsF₈ cube]. Ag has 2 F at 2.31 and 2.39 Å, 3 Cl (1 at 2.56, 1 at 2.81 and 1 at 3.02 Å) and 3 Ag (1 at 2.87, 1 at 2.88 and 1 at 2.91 Å). Cl has 6 Ag (2 at 2.56, 2 at 2.81 and 2 at 3.02 Å). F1 has 2 Ag at 2.31 Å (77° apart) and 4 Cs (1 at 2.77, 1 at 2.95 and 2 at 3.27 Å). F2 has 2 Ag at 2.39 Å (74° apart) and 4 Cs (1 at 2.87, 1 at 3.22 and 2 at 3.39 Å). The shortest Cs–Cs distance is 3.59 Å, Cs–Ag 3.66 Å and Cs–Cl 3.74 Å.", "The other values and the later notes are of the crystal, and not of that form.", "No moments survive from a start with parallel spins.", "The band gap is indirect, from a point near k = (0.29, 0.43, 0) to Γ. The least direct gap lies at Γ. Here k is in the reciprocal axes of the conventional cell."], "on_the_method": {"known_error": "On compounds with a large volume per atom in our tests, it missed measured formation enthalpies by 0.06 eV per atom and volumes by 1.7% on average. Its competing phases and elements may have used any of our builds. Put on one zero, their energies agreed within 0.13 meV per atom in nine of ten, but about one magnetic run in fifty ended in another state."}}, "run_times": {"relaxation_and_ground_state": ["The learned potential PET-MAD, first guess at the structure, which DFT may not use (12 atoms): 22 s on 4 vCPUs (AMD EPYC).", "r²SCAN+rVV10 single point, 2 runs (12 atoms, 36 k-points, spin-polarised): 85 to 89 s each on 4 vCPUs (Intel Xeon).", "r²SCAN+rVV10 single point, 2 runs (12 atoms): 10 s (144 k-points) and 21 s (180 k-points) on 16 vCPUs (Intel Xeon).", "r²SCAN+rVV10 relaxation, 4 runs (12 atoms): from 7 s (36 k-points, 2 steps) to 25 s (36 k-points, 14 steps) on 16 vCPUs (Intel Xeon), summing to 54 s.", "r²SCAN+rVV10 relaxation (12 atoms, 24 k-points, 2 steps): 15 s on 4 vCPUs (Intel Xeon).", "r²SCAN+rVV10 single point with band energies (12 atoms, 36 k-points, bands at 100 k-points): 5 s on 16 vCPUs (AMD EPYC).", "r²SCAN+rVV10 single point with band energies (12 atoms, 36 k-points, bands at 20 k-points): 16 s on 4 vCPUs (Intel Xeon).", "Together these used 39 vCPU-minutes."]}}